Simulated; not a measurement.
{"formula": "CsNiF3", "space_group": "R-3m", "property": "effective masses", "method": {"name": "r²SCAN+U without spin–orbit coupling or phonons, as the bare bands' conductivity masses, averaged over each edge's carriers at 300 K", "program": "The DFT code and BoltzTraP2 26.3.1"}, "notes": ["A carrier's mass is the harmonic mean over directions.", "The distance to the next band is the least at one k-point, among the states within 0.1 eV of the edge.", "The moments are held in their order, which a real crystal may have lost at 300 K. Another order, even of nearly the same energy, can halve or double a heavy mass.", "Values are capped at 50 mₑ. A heavier mass is only rough, and the interpolation's noise can make it far too light.", "These masses can depend strongly on the U, and with the same U two codes differed by a quarter in one of our tests. Real carriers in such a crystal may hop as small polarons, which are left out.", "The remaining notes are on the crystal's structure and ground state.", "In our tests on five chlorides and bromides, the gap in r²SCAN with a U was up to 1.5 eV too narrow. We have tested no fluoride, whose gap may be several eV too narrow.", "r²SCAN+U can choose the wrong magnetic order, or give one to a crystal that really has none."], "caution": "Some of these results are doubtful; see the notes after them.", "values": {"electron_mass_mₑ": 24, "electron_masses_by_direction_mₑ": {"in the ab plane": 16, "along c": "over 50"}, "electron_density_of_states_mass_mₑ": 23, "effective_density_of_conduction_states_at_300_K_per_cm3": 2.7e+21, "distance_to_the_next_conduction_band_of_its_spin_eV": 0.0, "hole_mass_mₑ": "over 50", "hole_masses_by_direction_mₑ": {"in the ab plane": 34, "along c": "over 50"}, "hole_density_of_states_mass_mₑ": 21, "effective_density_of_valence_states_at_300_K_per_cm3": 2.4e+21, "distance_to_the_next_valence_band_of_its_spin_eV": 0.0}, "structure": {"cell": {"a": 6.149, "c": 22.292}, "sites": [["Cs", "3a", 0, 0, 0], ["Cs", "6c", 0, 0, 0.2147], ["Ni", "3b", 0, 0, 0.5], ["Ni", "6c", 0, 0, 0.3793], ["F", "9e", 0.5, 0, 0], ["F", "18h", 0.1421, 0.8579, 0.5595]], "relaxed_in": "r²SCAN+U (U = 2.4 eV on Ni)", "starting_structure": "a calculated one from the Materials Project"}, "ground_state": {"method": "r²SCAN+U", "program": "dft", "energy_above_hull_meV_per_atom": 0, "magnetic_order": "antiferromagnetic"}, "notes_on_the_results": {"notes": ["Electrons: 16.3 mₑ in the ab plane and 950 along c, with a harmonic mean of 24.2. Their density-of-states mass, with all bands and valleys, is 22.8 mₑ. At the edge's own wavevector, the next band of its spin lies 0.02 eV higher. Among the states within 0.1 eV of the edge, that vertical distance falls to zero.", "Holes: 33.6 mₑ in the ab plane and 4800 along c, with a harmonic mean of 50. Their density-of-states mass, with all bands and valleys, is 20.8 mₑ. Two bands of one spin meet at the edge.", "The magnetic cell is twice as large as the crystal's primitive cell. That folds the bands, so the next band can be the same one, brought from another wavevector."], "on_the_method": {"known_error": "We have no test on magnets or on bands as narrow as its electrons' and holes', whose masses depend strongly on the functional and the U, and whose real carriers often hop as small polarons."}}, "run_times": {"this_property": ["r²SCAN+U single point with band energies, 6 runs (30 atoms, 98 k-points, spin-polarised): from 23 s (bands at 16 k-points) to 97 s (bands at 160 k-points) on 16 vCPUs (AMD EPYC), summing to 7.5 min.", "BoltzTraP2, band interpolation and Boltzmann transport (30 atoms, 38 bands, 70 irreducible k-points): 9 s on 4 vCPUs (AMD EPYC).", "Together these used 2.0 vCPU-hours."]}}